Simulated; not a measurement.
{"formula": "Ba2AcPaN4", "space_group": "P2/m", "property": "plasma frequency and Fermi velocity", "method": {"name": "r²SCAN", "program": "The DFT code and BoltzTraP2 26.3.1", "known_error": "In our tests on 28 metals, its plasma frequencies missed the measured ones by 13% in the median and were mostly too high, most of all in the magnets Fe and FeSn, at 1.7 and 2.6 times the measured."}, "notes": ["BoltzTraP2 interpolated the bands from 950 irreducible k-points. The sums over the Fermi surface are at 300 K, without spin–orbit coupling. The plasma frequency is Drude's, unscreened. All electrons are taken to have one mean free path λ, which isn't calculated. Correlations that make electrons heavier are left out.", "In reality an actinide's 5f bands are much changed by spin–orbit coupling and by correlation, which are left out, so these figures are only a rough guide wherever those bands reach the Fermi level.", "The remaining notes are on the crystal's structure and ground state.", "Few compounds of Pa have been made, so a missing competing phase is likelier than usual.", "DFT can miss strong correlation in the 5f bands of protactinium, so the real states at the Fermi level may be quite different."], "caution": "Some of these results are doubtful; see the notes after them.", "structure": {"cell": {"a": 6.609, "b": 3.792, "c": 6.828, "beta": 110.24}, "sites": [["Ba", "1a", 0, 0, 0], ["Ba", "1e", 0.5, 0.5, 0], ["Ac", "1f", 0, 0.5, 0.5], ["Pa", "1g", 0.5, 0, 0.5], ["N", "2m", 0.2832, 0, 0.6882], ["N", "2n", 0.2837, 0.5, 0.2994]], "relaxed_in": "r²SCAN", "starting_structure": "a calculated one from the Alexandria database"}, "values": {"plasma_frequency_eV": 0.63, "rms_fermi_velocity_1e5_m_per_s": 2.34, "resistivity_times_mean_free_path_1e-16_ohm_m2": 317, "lowest_plasma_frequency_eV": 0.48, "highest_plasma_frequency_eV": 0.84, "resistivity_times_mean_free_path_along_best_axis_1e-16_ohm_m2": 181, "resistivity_times_mean_free_path_along_worst_axis_1e-16_ohm_m2": 543}, "ground_state": {"method": "r²SCAN", "program": "dft", "energy_above_hull_meV_per_atom": 28, "magnetic_order": "none"}, "notes_on_the_results": {"notes": ["The plasma frequency is 0.84 eV at 4° from [10−1], 0.51 at 2° from [101] and 0.48 along b, with a root mean square of 0.63. On their own k-mesh, these sums have 0.056 states per eV and atom at the Fermi level.", "The resistivity times λ is 181 × 10⁻¹⁶ Ω m² at 4° from [10−1], 478 at 2° from [101] and 543 along b, with a harmonic mean of 317.", "In this method it has few carriers, whose number rests on a slight overlap of the bands, so these figures are only rough.", "The remaining notes are on the crystal's structure and ground state.", "The ground state's bands, in r²SCAN, touch or overlap only slightly, and that functional can close a real gap."]}, "run_times": {"this_property": ["r²SCAN single point with band energies, 5 runs (8 atoms, 280 k-points): from 17 s (bands at 134 k-points) to 57 s (bands at 950 k-points) on 16 vCPUs (Intel Xeon), summing to 2.3 min.", "BoltzTraP2, band interpolation and Boltzmann transport, 3 runs (8 atoms, 4 bands): from 2 s (134 irreducible k-points) to 7 s (950 irreducible k-points) on 4 vCPUs (AMD EPYC), summing to 12 s.", "Together these used 38 vCPU-minutes."]}}